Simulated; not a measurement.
{"formula": "K2HgZn2Se4", "space_group": "C2/m", "property": "electric field gradients and quadrupole couplings", "method": {"name": "r²SCAN+rVV10", "program": "dft", "known_error": "These runs use's own PAW data, which differ from the ground state's."}, "notes": ["The gradients are for atoms at rest. Vzz is the tensor's principal value of largest size. A coupling is the size of eQVzz/h, for the isotope's tabulated quadrupole moment Q (Stone, IAEA, INDC(NDS)-0833, 2021). A site's number counts its element's sites in the structure's order.", "Spin–orbit coupling is left out, which can move the gradients at and beside Hg. In our tests it moved some heavy elements' by next to nothing, and Bi's in Bi₂Se₃ by over half.", "We haven't compared a gradient at Hg with measurement, so the known error doesn't cover it.", "The remaining notes are on the crystal's structure and ground state.", "Without spin–orbit coupling, a narrow gap in r²SCAN+rVV10 of a compound of Sb, Te, Hg or Tl can be too wide as well as too narrow."], "caution": "Some of these results are doubtful; see the notes after them.", "values": {"sites": {"K": {"Vzz_1e21_V_per_m2": 0.53, "asymmetry": 0.64, "isotope": "39K", "quadrupole_coupling_size_MHz": 0.768, "highest_NQR_line_MHz": 0.41}, "Hg": {"Vzz_1e21_V_per_m2": 43.8, "asymmetry": 0.05, "Vzz_axis": "at 89° to its shortest bond (to Se)", "isotope": "201Hg", "quadrupole_coupling_size_MHz": 409, "highest_NQR_line_MHz": 205}, "Zn": {"Vzz_1e21_V_per_m2": -2.85, "asymmetry": 0.87, "isotope": "67Zn", "quadrupole_coupling_size_MHz": 8.41, "highest_NQR_line_MHz": 2.27}, "Se1": {"Vzz_1e21_V_per_m2": -6.44, "asymmetry": 0.7}, "Se2": {"Vzz_1e21_V_per_m2": -5.15, "asymmetry": 0.76}}}, "structure": {"cell": {"a": 16.359, "b": 4.006, "c": 7.533, "beta": 109.68}, "sites": [["K", "4i", 0.1241, 0, 0.5299], ["Hg", "2a", 0, 0, 0], ["Zn", "4i", 0.3252, 0, 0.0105], ["Se", "4i", 0.2187, 0, 0.1948], ["Se", "4i", 0.4732, 0, 0.2277]], "relaxed_in": "r²SCAN+rVV10", "starting_structure": "a calculated one from the Alexandria database"}, "ground_state": {"method": "r²SCAN+rVV10", "program": "dft", "energy_above_hull_meV_per_atom": 31, "magnetic_order": "none"}, "notes_on_the_results": {"notes": ["Where the asymmetry is near 1, Vzz's sign and axis say little."]}, "run_times": {"this_property": ["r²SCAN+rVV10 single point with electric field gradients (9 atoms, 160 k-points): 29 s on 4 vCPUs (Intel Xeon)."]}}